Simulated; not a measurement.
{"formula": "Si3N4", "space_group": "P6_3/m", "property": "electric field gradients and quadrupole couplings", "method": {"name": "r²SCAN", "program": "dft", "known_error": "In our tests on 74 crystals, 83 quadrupole couplings of various elements lay typically 10% from the measured ones, and within 25% four times in five, though small ones can be far off."}, "notes": ["The gradients are for atoms at rest. Vzz is the tensor's principal value of largest size. A coupling is the size of eQVzz/h, for the isotope's tabulated quadrupole moment Q (Stone, IAEA, INDC(NDS)-0833, 2021). A site's number counts its element's sites in the structure's order.", "The remaining notes are on the crystal's structure and ground state.", "The gap in r²SCAN is typically 20 to 30% too narrow, by our tests."], "structure": {"cell": {"a": 7.606, "c": 2.906}, "sites": [["Si", "6h", 0.1754, 0.406, 0.25], ["N", "2c", "1/3", "2/3", 0.25], ["N", "6h", 0.3303, 0.2991, 0.25]], "relaxed_in": "r²SCAN", "starting_structure": "a measured one from the Crystallography Open Database"}, "values": {"sites": {"Si": {"Vzz_1e21_V_per_m2": 0.95, "asymmetry": 0.44}, "N1": {"Vzz_1e21_V_per_m2": -5.01, "asymmetry": 0.0, "Vzz_axis": "along c", "isotope": "14N", "quadrupole_coupling_size_MHz": 2.47, "highest_NQR_line_MHz": 1.86}, "N2": {"Vzz_1e21_V_per_m2": -4.93, "asymmetry": 0.07, "Vzz_axis": "at right angles to c", "isotope": "14N", "quadrupole_coupling_size_MHz": 2.44, "highest_NQR_line_MHz": 1.87}}}, "ground_state": {"method": "r²SCAN", "program": "dft", "energy_above_hull_meV_per_atom": 0, "magnetic_order": "none"}, "notes_on_the_results": {"notes": ["By Löwdin's projections, N1's p orbital along the axis of Vzz holds 1.70 electrons, and the two across it 1.47 each on average; N2's p orbital along the axis of Vzz holds 1.71 electrons, and the two across it 1.46 each on average. These counts move charge from anions to cations, so they compare only between sites with like neighbours, and to about 0.03 electron. They can explain a change of tens of percent in a gradient, but no smaller one."]}, "run_times": {"this_property": ["r²SCAN single point with electric field gradients (14 atoms, 325 k-points): 4 s on 4 vCPUs (AMD EPYC).", "r²SCAN single point (14 atoms, 325 k-points): 4 s on 4 vCPUs (AMD EPYC).", "Together these used 32 vCPU-seconds."]}}